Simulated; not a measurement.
{"material": "GaN with In on 16.7% of the cation sites, stress-free", "series": ["GaN with 8 X on cation sites, in a cell of 48 formula units, stress-free: the element X changes", "Wurtzites with 8 In on cation sites, in a cell of 48 formula units, stress-free: the host changes", "GaN with n In on cation sites, in a cell of 48 formula units, stress-free: the number n changes"], "method": "Plane-wave PAW DFT in our DFT code, with static nuclei, in a neutral periodic cell of 48 formula units, Ga40In8N48. Structures were searched with the learned potential PET-MAD, which also proposed the steps, and relaxed on r²SCAN+rVV10's forces at the k-point (¼, ¼, ¼). Values in r²SCAN, PBEsol and LDA are each relaxed again in that functional, on its own lattice, and HSE06's are single points on the r²SCAN+rVV10 structures. Energies, gaps and charges are taken on four k-points that include Γ, after a search for lower electronic states, which also tries spin in the main method, and in the others if the gap is narrow. A gap is between the last filled and the first empty level there, a defect's included. The smooth cutoff is centred at 570 eV, or 510 eV in HSE06. The cell's size and c/a are free, and it keeps its hexagonal shape. The cations are in one fixed quasi-random arrangement. Coordinations are Hoppe's effective ones, with their weighted bond lengths. The dopants' and vacancies' sites aren't searched again in the reversed state, so it can differ in energy. Uniform reversal is a climbing elastic band on which the columns of atoms along c are held in step. The atoms are otherwise free. A barrier is its top over the starting state. That top wasn't tested for a second unstable direction, so a lower way may lie beside it. The polarisation is half the charge that a reversal moves along c, by Berry phases. Those phases, and the images' and the reversed state's energies, are at (¼, ¼, ¼). The steepest slope is the field along c at which the band's own path would run downhill throughout. Nothing is relaxed in a field, so it only estimates the intrinsic coercive field. Real films switch by nuclei and moving walls, at lower fields. The free path holds no atoms, and its barrier depends on the cell's size. It was searched with PET-MAD, on which its way between the saddles rests. The other methods have only the saddle that is highest in the main one.", "known_errors": ["The checks against measurements give mean differences, for r²SCAN+rVV10 unless another method is named. Our marks were set beforehand. A value's is in brackets, and changes between compositions or stresses have to be within 50% of their size, with 80% going the right way.", "The polarisation, against the remanent one of AlScN, AlBN, AlYN, AlGdN, GaScN and ZnMgO films: 7% off on 15 values (mark 10%); the changes are 37% off; 6 of 6 go the right way. This met our marks.", "The steepest slope of a uniform reversal's energy against its polarisation, in stress-free cells, against alloy films' coercive fields: 4.0 times as large on 9 values (mark 50%). This missed our marks. In clamped AlScN it's 6 times. Films switch by nuclei and moving walls.", "That slope's relative changes, against those of coercive fields: the changes are 39% off; 12 of 14 go the right way. This met our marks.", "Barriers have no measured values. Other dopants weren't checked, nor the effects of vacancies.", "VASP's r²SCAN+rVV10 differs by 1% on 6 barriers (of 228 meV per formula unit on average).", "In undoped crystals, on 24 barriers (of 409 meV per formula unit on average), the differences from the RPA are 3% for r²SCAN+rVV10, 4% for r²SCAN, 8% for PBEsol, 4% for LDA and 2% for HSE06.", "The free path is searched twice, the second time harder, and the lower sound one is kept. ", "Our DFT code warns that the Berry phases' mesh is coarse, but 2×2×4 k-points changed 7 polarisations by 0.2% at most.", "Another quasi-random arrangement of the dopants changed 12 uniform barriers by 4% on average, and 19 meV per formula unit at most."], "starting_state": {"r²SCAN+rVV10": {"a_A": 3.236, "c_A": 5.26, "c_over_a": 1.625, "mean_u": 0.3773, "least_and_most_buckling_of_a_column_A": [0.48, 0.71], "volume_per_cation_site_A3": 23.86, "by_element": {"Ga": {"coordination": 4.0, "bond_A": 1.953, "bader_charge_e": 1.66}, "In": {"coordination": 4.0, "bond_A": 2.12, "bader_charge_e": 1.57}, "N": {"coordination": 3.9, "bond_A": 1.97, "bader_charge_e": -1.65}}}, "gap_eV": {"r²SCAN+rVV10": 1.78, "HSE06": 2.63}}, "uniform_reversal": {"by the layered hexagonal structure": {"motion": "Each buckled layer flattens, and buckles the other way.", "barrier_meV_per_formula_unit": {"r²SCAN+rVV10": 457.7, "r²SCAN": 462.9, "PBEsol": 439.3, "LDA": 457.4, "HSE06": 461.7}, "polarisation_uC_per_cm2": {"r²SCAN+rVV10": 128.8, "r²SCAN": 128.1, "PBEsol": 128.6, "LDA": 131.3}, "steepest_slope_as_a_field_there_and_back_MV_per_cm": {"r²SCAN+rVV10": [38.1, 38.0], "r²SCAN": [36.7, 36.6], "PBEsol": [37.0, 37.0], "LDA": [38.8, 38.7]}, "reversed_state's_energy_meV_per_formula_unit": {"r²SCAN+rVV10": 0.2, "r²SCAN": 0.1, "PBEsol": 0.1, "LDA": 0.1}, "r²SCAN+rVV10": {"anions'_mean_travel_against_the_cations_A": 1.291, "effective_charge_of_an_anion_over_that_travel_e": -2.97, "images": {"charge_switched_uC_per_cm2": [0.0, 6.5, 16.9, 34.9, 61.2, 93.3, 128.7, 164.2, 196.3, 222.8, 240.7, 251.2, 257.6], "energy_meV_per_formula_unit": [0.0, 22.0, 81.4, 175.7, 300.3, 412.8, 458.4, 412.8, 300.3, 175.6, 81.2, 22.1, 0.2], "largest_force_left_eV_per_A": 0.03}}, "top": {"r²SCAN+rVV10": {"a_A": 3.368, "c_A": 4.777, "c_over_a": 1.418, "mean_u": 0.4999, "least_and_most_buckling_of_a_column_A": [0.0, 0.0], "volume_per_cation_site_A3": 23.46, "by_element": {"Ga": {"coordination": 3.4, "bond_A": 1.941, "bader_charge_e": 1.69}, "In": {"coordination": 4.3, "bond_A": 2.149, "bader_charge_e": 1.65}, "N": {"coordination": 3.4, "bond_A": 1.963, "bader_charge_e": -1.69}}}, "gap_eV": {"r²SCAN+rVV10": 1.49, "HSE06": 2.29}}}}, "lowest_free_path_found": {"search": "PET-MAD relaxed 10 paths, towards 1 reversed state. The one that was kept, by its r²SCAN+rVV10 top, began as the route by the layered hexagonal structure, taken by single columns. It has 19 high summits in PET-MAD, of which r²SCAN+rVV10 refined 1.", "barrier_meV_per_formula_unit": {"r²SCAN+rVV10": 119.7, "r²SCAN": 113.5, "PBEsol": 112.1, "LDA": 119.9, "HSE06": 110.6}, "r²SCAN+rVV10": {"barrier_eV_per_cell": 5.75, "barrier_over_the_lowest_uniform_one": 0.26, "columns_at_the_top": {"under a fifth of the way": 7, "on their way": 1, "over four fifths of the way": 16}}, "top": {"r²SCAN+rVV10": {"a_A": 3.253, "c_A": 5.331, "c_over_a": 1.639, "mean_u": 0.5437, "least_and_most_buckling_of_a_column_A": [-0.72, 0.73], "volume_per_cation_site_A3": 24.43, "by_element": {"Ga": {"coordination": 3.9, "bond_A": 1.949, "bader_charge_e": 1.66}, "In": {"coordination": 3.9, "bond_A": 2.12, "bader_charge_e": 1.57}, "N": {"coordination": 3.8, "bond_A": 1.966, "bader_charge_e": -1.65}}}, "gap_eV": {"r²SCAN+rVV10": 1.7, "HSE06": 2.54}}}, "changes": {"from": "GaN, stress-free", "the barrier to uniform reversal by the layered hexagonal structure, in meV per formula unit": {"r²SCAN+rVV10": -32.5, "r²SCAN": -32.5, "PBEsol": -28.8, "LDA": -29.6, "HSE06": -28.0, "methods_agree_on_the_sign": "yes"}, "the barrier on the lowest free path found, in meV per formula unit": {"r²SCAN+rVV10": -6.5, "r²SCAN": -6.5, "PBEsol": -6.4, "LDA": -6.7, "HSE06": -5.8, "methods_agree_on_the_sign": "yes"}, "the polarisation that reverses by the layered hexagonal structure, in μC/cm²": {"r²SCAN+rVV10": -5.4, "r²SCAN": -5.4, "PBEsol": -5.1, "LDA": -5.3, "methods_agree_on_the_sign": "yes"}}, "r²SCAN+rVV10_structure_at_the_top_by_the_layered_hexagonal_structure": {"cell_A": [[10.103, 0.0, 0.0], [0.0, 11.666, 0.0], [0.0, 0.0, 9.553]], "fractional_positions": {"Ga": "0.0011 0.0014 0.9684; 0.1644 0.2482 0.9681; 0.0005 0.1636 0.2192; 0.1645 0.4119 0.2147; 0.9958 0.0007 0.4707; 0.1607 0.2487 0.4700; 0.9974 0.1668 0.7203; 0.1589 0.4106 0.7224; 0.0026 0.5006 0.9654; 0.1621 0.7536 0.9675; 0.0033 0.6702 0.2174; 0.1634 0.9209 0.2132; 0.9975 0.5009 0.4734; 0.1596 0.7529 0.4704; 0.9973 0.6666 0.7221; 0.1604 0.9211 0.7246; 0.3297 0.0013 0.9674; 0.4989 0.2491 0.9699; 0.3305 0.1689 0.2155; 0.4984 0.4073 0.2154; 0.5036 0.2466 0.4684; 0.3299 0.1644 0.7224; 0.3304 0.4960 0.9667; 0.4996 0.7509 0.9652; 0.4986 0.9247 0.2189; 0.5058 0.7534 0.4736; 0.5028 0.9197 0.7198; 0.8351 0.2522 0.9678; 0.6674 0.1642 0.2230; 0.6721 0.9996 0.4716; 0.8340 0.2486 0.4725; 0.6702 0.1641 0.7167; 0.8369 0.4174 0.7218; 0.6671 0.5003 0.9681; 0.8378 0.7482 0.9682; 0.8382 0.9185 0.2231; 0.6714 0.4999 0.4697; 0.8370 0.7504 0.4726; 0.6739 0.6701 0.7213; 0.8367 0.9159 0.7173", "In": "0.3311 0.0012 0.4701; 0.5051 0.4110 0.7209; 0.3303 0.6662 0.2171; 0.3306 0.4953 0.4693; 0.3305 0.6710 0.7202; 0.6691 0.0001 0.9691; 0.8375 0.4145 0.2180; 0.6688 0.6702 0.2185", "N": "0.0004 0.0028 0.2171; 0.1623 0.2474 0.2093; 0.9999 0.1643 0.4763; 0.1492 0.4086 0.4673; 0.9970 0.0027 0.7220; 0.1647 0.2464 0.7287; 0.9963 0.1668 0.9630; 0.1653 0.4146 0.9700; 0.0136 0.5090 0.2156; 0.1561 0.7595 0.2043; 0.0021 0.6642 0.4776; 0.1515 0.9126 0.4669; 0.0003 0.4998 0.7231; 0.1520 0.7597 0.7336; 0.9984 0.6646 0.9618; 0.1661 0.9211 0.9709; 0.3316 0.0031 0.2194; 0.5004 0.2440 0.2182; 0.3307 0.1818 0.4651; 0.5164 0.4102 0.4701; 0.3293 0.9992 0.7180; 0.5002 0.2317 0.7198; 0.3327 0.1664 0.9727; 0.4969 0.4154 0.9658; 0.3333 0.4846 0.2205; 0.4985 0.7664 0.2183; 0.3317 0.6808 0.4694; 0.5133 0.9153 0.4812; 0.3197 0.4918 0.7161; 0.5139 0.7550 0.7205; 0.3325 0.6638 0.9683; 0.4868 0.9137 0.9573; 0.6679 0.9991 0.2192; 0.8352 0.2365 0.2310; 0.6678 0.1638 0.4685; 0.8336 0.4175 0.4719; 0.6730 0.0000 0.7213; 0.8324 0.2519 0.7092; 0.6689 0.1801 0.9712; 0.8374 0.4162 0.9678; 0.6538 0.4933 0.2024; 0.8477 0.7563 0.2331; 0.6682 0.6639 0.4716; 0.8340 0.9173 0.4682; 0.6805 0.5074 0.7351; 0.8357 0.7523 0.7077; 0.6693 0.6704 0.9680; 0.8471 0.9087 0.9721"}}, "run_times": ["one route's r²SCAN+rVV10 relaxations and elastic bands in our DFT code, with starts and steps from PET-MAD (96 atoms): 1,217 s on 4 vCPUs (AMD EPYC).", "a search for paths with PET-MAD, and its r²SCAN+rVV10 saddles in our DFT code (96 atoms): 2,477 s on 8 vCPUs (AMD EPYC).", "a search for paths with PET-MAD, and its r²SCAN+rVV10 saddles in our DFT code (96 atoms): 4,684 s on 16 vCPUs (AMD EPYC).", "r²SCAN+rVV10 single points in our DFT code, with a search for lower electronic states and Bader charges (96 atoms): 380 s on 8 vCPUs (AMD EPYC).", "the phases, bands and saddle relaxed again in r²SCAN, in our DFT code, with steps from PET-MAD (96 atoms): 870 s on 4 vCPUs (AMD EPYC).", "r²SCAN single points in our DFT code, with a search for lower electronic states (96 atoms): 95 s on 8 vCPUs (AMD EPYC).", "the phases, bands and saddle relaxed again in PBEsol, in our DFT code, with steps from PET-MAD (96 atoms): 545 s on 4 vCPUs (AMD EPYC).", "PBEsol single points in our DFT code, with a search for lower electronic states (96 atoms): 66 s on 8 vCPUs (AMD EPYC).", "the phases, bands and saddle relaxed again in LDA, in our DFT code, with steps from PET-MAD (96 atoms): 438 s on 4 vCPUs (AMD EPYC).", "LDA single points in our DFT code, with a search for lower electronic states (96 atoms): 123 s on 8 vCPUs (AMD EPYC).", "HSE06 single points in our DFT code, with a search for lower electronic states (96 atoms): 62 s on one H200.", "r²SCAN+rVV10 single points in our DFT code, with a search for lower electronic states and Berry phases (96 atoms): 147 s on 8 vCPUs (AMD EPYC).", "r²SCAN single points in our DFT code, with a search for lower electronic states and Berry phases (96 atoms): 134 s on 8 vCPUs (AMD EPYC).", "PBEsol single points in our DFT code, with a search for lower electronic states and Berry phases (96 atoms): 139 s on 8 vCPUs (AMD EPYC).", "LDA single points in our DFT code, with a search for lower electronic states and Berry phases (96 atoms): 96 s on 8 vCPUs (AMD EPYC)."]}